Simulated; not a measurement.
{"formula": "In8As7P", "space_group": "F-43m", "property": "point defect", "of": {"defect": "interstitial P"}, "method": {"name": "HSE06 supercell at one k-point, with the atoms held where r²SCAN+rVV10 left them after a search in PBEsol, and corrected for its size", "program": "VASP 6.6.1, with our DFT code for the band gap and the permittivities, and pydefect 0.10.1 for the correction", "known_error": "This sort of defect wasn't checked systematically, but donors' levels deeper than 0.1 eV were 0.3 eV from measured ones on average, and anion vacancies' 0.5 eV."}, "notes": ["Charges from +1 to −3 were calculated, in a supercell of 64 atoms whose images lie 12.1 Å apart. There, at one mean-value k-point, away from Γ, VASP relaxed 17 defect structures with PBEsol, and then, with r²SCAN+rVV10, the best at each charge that the defect held. A relaxation stops, often at its first step in the second functional, once it is predicted to gain under 4 meV more in the first or 8 meV in the second, and that gain is counted. One that runs out of steps may have up to 50 meV left. The size correction (after Kumagai and Oba) uses a static permittivity of 14.5, from our DFT code's perturbation theory with r²SCAN. That functional gives this crystal a direct gap of only 0.26 eV, so the permittivity is a rough one, from a coarse k-mesh that avoids the points of high symmetry.", "Each charge's spin was chosen in PBEsol, at a k-point that splits degenerate levels, so a higher one may be the true one. Only its likeliest places were calculated, so a lower one may have been missed. Only the nearest neighbours are listed, so longer bonds may be left out."], "caution": "The crystal's structure or ground state is in some doubt; see the notes after the results.", "values": {"host_band_gap_eV": 0.53, "stable_charges": [1, 0], "transition_levels": [{"charges": "+1/0", "above_valence_band_eV": 0.4, "below_conduction_band_eV": 0.13}]}, "structure": {"cell": {"a": 12.114}, "sites": [["In", "16e", 0.1251, 0.1251, 0.1251], ["In", "16e", 0.6228, 0.6228, 0.6228], ["As", "4a", 0, 0, 0], ["As", "24g", 0.5004, 0.25, 0.25], ["P", "4b", 0.5, 0.5, 0.5]], "relaxed_in": "r²SCAN+rVV10", "starting_structure": "an ordered model of a disordered alloy, made by putting other elements into a structure from the Materials Project or the Crystallography Open Database and relaxing it with the learned potential PET-OMat"}, "ground_state": {"method": "r²SCAN+rVV10", "program": "our DFT code", "energy_above_hull_meV_per_atom": 2, "magnetic_order": "none"}, "notes_on_the_results": {"notes": ["VASP then ran HSE06 on three of the defect's structures and on the perfect cell, with the atoms held. Those are the states that were stable in r²SCAN or might become so, and the hybrid hasn't tested any other charge. The valence-band top is the perfect cell's highest level, moved by r²SCAN's step from its k-point to the true top, and the gap of 0.5 eV is HSE06's by our DFT code.", "As the Fermi level rises through the gap, the defect's charge goes from +1 to 0. (+1/0) lies 0.40 eV above the valence-band top and 0.13 eV below the conduction-band bottom. No negative state was found to be stable in the gap (though the crossing (0/−1) lies only 0.48 eV inside the conduction band).", "Counting from the valence-band top, the study from r²SCAN+rVV10's energies, in the same gap, has (+1/0) at 0.32 eV.", "At a charge of 0, with one unpaired electron and 71% of the atoms' spin on two P, it has 1 P at 2.17 Å and 1 In at 2.50 Å, and one P atom has moved 1.2 Å away from it. At a charge of +1, it has 3 As at 2.43 to 2.48 Å and 3 In at 2.77 to 2.82 Å.", "The remaining notes are on the crystal's structure and ground state.", "In r²SCAN+rVV10, a gap as narrow as this crystal's is often half the real one, or less."]}, "run_times": {"this_property": ["Our DFT code, r²SCAN single point, 2 runs (16 atoms): 9 s (3×3×3 k-mesh) and 18 s (5×5×5 k-mesh) on 4 vCPUs (AMD EPYC).", "Our DFT code, r²SCAN single point with band energies (16 atoms, 4×4×4 k-mesh, bands at 32 k-points): 14 s on 16 vCPUs (AMD EPYC).", "Our DFT code, r²SCAN single point with band energies, 3 runs (16 atoms, 4×4×4 k-mesh): from 13 s (bands at 2 k-points) to 17 s (bands at 4 k-points) on 4 vCPUs (AMD EPYC), summing to 45 s.", "Our DFT code, HSE06 single point (16 atoms, 4×4×4 k-mesh): 1.7 min on 16 vCPUs (AMD EPYC).", "Our DFT code, HSE06 single point with band energies (16 atoms, 4×4×4 k-mesh, bands at 2 k-points): 2.8 min on 16 vCPUs (AMD EPYC).", "Our DFT code, r²SCAN DFPT permittivity and Born charges with their ground state (16 atoms, 3×3×3 k-mesh): 91 s on 16 vCPUs (AMD EPYC).", "Our DFT code, r²SCAN DFPT Γ-point phonons with their ground state (16 atoms, 3×3×3 k-mesh): 12 min on 16 vCPUs (AMD EPYC).", "pydefect, finite-size charge corrections, 20 runs: 2 to 3 s each on 4 vCPUs, summing to 44 s.", "Its runs, timed or not, include those on the perfect crystal, and the semilocal search for the defect's structures."]}}